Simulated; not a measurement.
{"formula": "Ca6Pt3Ag", "space_group": "P2_1/m", "property": "electric field gradients and quadrupole couplings", "method": {"name": "r²SCAN", "program": "dft", "known_error": "These runs use's own PAW data, which differ from the ground state's."}, "notes": ["The gradients are for atoms at rest. Vzz is the tensor's principal value of largest size. A coupling is the size of eQVzz/h, for the isotope's tabulated quadrupole moment Q (Stone, IAEA, INDC(NDS)-0833, 2021). A site's number counts its element's sites in the structure's order.", "Spin–orbit coupling is left out, which can move the gradients at and beside Pt. In our tests it moved some heavy elements' by next to nothing, and Bi's in Bi₂Se₃ by over half."], "caution": "Some of these results are doubtful; see the notes after them.", "structure": {"cell": {"a": 10.565, "b": 4.364, "c": 12.549, "beta": 110.74}, "sites": [["Ca", "2e", 0.0265, 0.25, 0.3939], ["Ca", "2e", 0.0795, 0.25, 0.9156], ["Ca", "2e", 0.3853, 0.25, 0.5703], ["Ca", "2e", 0.6592, 0.25, 0.9059], ["Ca", "2e", 0.6602, 0.25, 0.1949], ["Ca", "2e", 0.7664, 0.25, 0.6776], ["Pt", "2e", 0.1259, 0.25, 0.1697], ["Pt", "2e", 0.4039, 0.25, 0.9689], ["Pt", "2e", 0.7987, 0.25, 0.4629], ["Ag", "2e", 0.412, 0.25, 0.2887]], "relaxed_in": "r²SCAN", "starting_structure": "a calculated one from the Alexandria database"}, "values": {"sites": {"Ca1": {"Vzz_1e21_V_per_m2": -0.85, "asymmetry": 0.33, "isotope": "43Ca", "quadrupole_coupling_size_MHz": 0.843, "highest_NQR_line_MHz": 0.179}, "Ca2": {"Vzz_1e21_V_per_m2": -0.98, "asymmetry": 0.61, "isotope": "43Ca", "quadrupole_coupling_size_MHz": 0.964, "highest_NQR_line_MHz": 0.199}, "Ca3": {"Vzz_1e21_V_per_m2": 2.81, "asymmetry": 0.49, "isotope": "43Ca", "quadrupole_coupling_size_MHz": 2.77, "highest_NQR_line_MHz": 0.579}, "Ca4": {"Vzz_1e21_V_per_m2": 3.24, "asymmetry": 0.01, "isotope": "43Ca", "quadrupole_coupling_size_MHz": 3.2, "highest_NQR_line_MHz": 0.685}, "Ca5": {"Vzz_1e21_V_per_m2": -2.54, "asymmetry": 0.93, "isotope": "43Ca", "quadrupole_coupling_size_MHz": 2.5, "highest_NQR_line_MHz": 0.486}, "Ca6": {"Vzz_1e21_V_per_m2": 2.56, "asymmetry": 0.27, "isotope": "43Ca", "quadrupole_coupling_size_MHz": 2.52, "highest_NQR_line_MHz": 0.536}, "Pt1": {"Vzz_1e21_V_per_m2": -17.2, "asymmetry": 0.72, "Vzz_axis": "along a"}, "Pt2": {"Vzz_1e21_V_per_m2": 16.2, "asymmetry": 0.02, "Vzz_axis": "along c"}, "Pt3": {"Vzz_1e21_V_per_m2": -5.8, "asymmetry": 0.92, "Vzz_axis": "at 55° to its shortest bond (to Ca)"}, "Ag": {"Vzz_1e21_V_per_m2": -7.78, "asymmetry": 0.54}}}, "ground_state": {"method": "r²SCAN", "program": "dft", "energy_above_hull_meV_per_atom": 86, "magnetic_order": "none"}, "notes_on_the_results": {"notes": ["By Löwdin's projections in the DFT code, Pt1's d orbitals hold 9.26 electrons, and dxy + dx²−y² − (dxz + dyz)/2 − dz² is 0.00, with z along the axis of Vzz; Pt2's d orbitals hold 9.23 electrons, and dxy + dx²−y² − (dxz + dyz)/2 − dz² is −0.03, with z along the axis of Vzz; Pt3's d orbitals hold 9.24 electrons, and dxy + dx²−y² − (dxz + dyz)/2 − dz² is +0.01, with z along the axis of Vzz. These counts move charge from anions to cations, so they compare only between sites with like neighbours, and to about 0.03 electron. A positive imbalance makes Vzz more positive, but uneven p orbitals, which aren't counted, often outweigh it.", "The gradient at Pt1, Pt2 and Pt3 is what is left of large parts that cancel.", "At Ca1, Ca2, Ca3, Ca4, Ca5, Ca6 and Ag, a coarser mesh of k-points may change the gradient by up to a quarter, or by 0.04 × 10²¹ V/m² where it is small.", "We haven't compared a gradient at Pt1, Pt2 and Pt3 with measurement, so the known error doesn't cover it.", "Where the asymmetry is near 1, Vzz's sign and axis say little."]}, "run_times": {"this_property": ["r²SCAN single point with electric field gradients (20 atoms, 360 k-points): 36 s on 16 vCPUs (AMD EPYC).", "r²SCAN single point with electric field gradients on a coarser k-mesh as a check (20 atoms, 168 k-points): 3.3 min on 4 vCPUs (Intel Xeon).", "r²SCAN single point (20 atoms, 168 k-points): 55 s on 16 vCPUs (Intel Xeon).", "Together these used 38 vCPU-minutes."]}}